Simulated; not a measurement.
{"formula": "CsLiThO3", "space_group": "Cmcm", "property": "band gap", "method": {"name": "HSE06, without phonons or spin–orbit coupling, but for the values that name the coupling", "program": "dft", "known_error": "In our tests on crystals other than halides to which it gave 4 to 6 eV, HSE06 missed 14 measured band gaps by 0.4 eV on average, nearly always too narrow, and 28 edges of absorption by as much, either way."}, "notes": ["HSE06's band edges were sought on its k-mesh, at points where the ground state's bands lie at or near their edges, and where its own levels pointed to a narrower gap. So a place that symmetry doesn't fix is usually taken from those bands, and is only rough.", "The change that spin–orbit coupling makes to the gap is from HSE06 made self-consistent with it.", "Coordinates of k are in the reciprocal axes of the conventional cell."], "values": {"band_gap_eV": 5.31, "gap_type": "indirect", "valence_top_at": "zone-boundary point k = (0.5, 0.5, 0)", "conduction_bottom_at": "Γ", "least_direct_gap_eV": 5.39, "least_direct_gap_at": "near k = (0.52, 0, 0)", "band_gap_with_spin_orbit_eV": 5.03, "least_direct_gap_with_spin_orbit_eV": 5.12}, "structure": {"cell": {"a": 3.695, "b": 13.093, "c": 9.238}, "sites": [["Cs", "4c", 0, 0.2646, 0.25], ["Li", "4c", 0, 0.5454, 0.25], ["Th", "4a", 0, 0, 0], ["O", "4c", 0, 0.9693, 0.25], ["O", "8f", 0, 0.399, 0.5577]], "relaxed_in": "r²SCAN", "starting_structure": "a calculated one from the Alexandria database"}, "ground_state": {"method": "r²SCAN", "program": "dft", "energy_above_hull_meV_per_atom": 10, "band_gap_eV": 4.42, "band_gap_with_spin_orbit_eV": 4.18, "magnetic_order": "none"}, "run_times": {"this_property": ["HSE06 single point with band energies, 2 runs (12 atoms): 15 s (24 k-points, bands at 7 k-points) and 17 s (20 k-points, bands at 3 k-points) on 16 vCPUs (Intel Xeon).", "HSE06+SOC single point with band energies (12 atoms, 20 k-points, bands at 3 k-points): 53 s on 16 vCPUs (AMD EPYC).", "Together these used 23 vCPU-minutes."]}}